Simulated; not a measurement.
{"formula": "W5Cr", "space_group": "Cmmm", "property": "orbital make-up of the electronic states", "method": {"name": "r²SCAN, with Löwdin's projections of the states", "program": "our DFT code", "known_error": "In our tests on 61 crystals, our DFT code and VASP agreed within 0.05 eV on a centre and 1 point on a share nine times in ten, but another choice of orbitals often changes a share by 10 to 60% of itself, and typically moves a centre by 0.1 eV, or by 0.3 for an early metal's d and 0.7 for a metal's p."}, "notes": ["Our DFT code projects the states on free atoms' orbitals, made orthogonal by Löwdin's method, and our own script averages over energy, so counts and shares are approximate.", "A shell's centre is the mean energy of the middle 80% of its filled states, over all its element's atoms, and its marks are the means around their 10% and 90% points. Its count includes its share of the bonds, so a formally empty shell has one too.", "Energies are from the Fermi level, and states are counted down to −17 eV. A shell may have gaps between its marks, so its centre is a mean and needn't be a level. Weight in a distant band can pull a mark far out, and the centre too.", "Densities of states are of both spins, and are converged to about 5%, except beside narrow peaks and in dips. Those at the Fermi level are averaged over about 0.1 eV, so beside a steep edge they take in its tail.", "The rest of the states lies in shells that aren't named, such as most elements' outer s, or in no orbital, as between the atoms. Most metals' empty p shells aren't projected on, so their neighbours' counts and shares take in part of that weight.", "These states are calculated without spin–orbit coupling, which would split W 5d.", "The remaining notes are on the crystal's structure and ground state.", "r²SCAN puts the magnetic metals Cr, Fe and Co too low in energy beside many of their compounds, so one that has been made can seem unstable, most of all where that element is among its competing phases."], "structure": {"cell": {"a": 4.422, "b": 13.227, "c": 3.126}, "sites": [["W", "2a", 0, 0, 0], ["W", "4i", 0, 0.3371, 0], ["W", "4j", 0, 0.1655, 0.5], ["Cr", "2c", 0.5, 0, 0.5]], "relaxed_in": "r²SCAN", "starting_structure": "a calculated one from the Alexandria database"}, "values": {"filled_shells": {"W 5d": {"electrons_per_atom": 4.9, "centre_eV": -3.19, "lower_mark_eV": -5.4, "upper_mark_eV": -1.3}, "Cr 3d": {"electrons_per_atom": 5.2, "centre_eV": -2.2, "lower_mark_eV": -4.4, "upper_mark_eV": -0.8}}, "states_at_the_fermi_level_per_eV_per_atom": 0.45, "mean_states_per_eV_per_atom_in_ranges_from_the_fermi_level": {"−1.5 to 0 eV": 0.58, "−0.3 to 0 eV": 0.43, "0 to 0.3 eV": 0.42, "0 to 1.5 eV": 0.88}, "shares_at_the_fermi_level_percent": {"W 5d": 58, "Cr 3d": 28, "the rest": 14}, "states_at_the_fermi_level_per_eV_per_atom_of_its_element": {"W 5d": 0.31, "Cr 3d": 0.76}}, "ground_state": {"method": "r²SCAN", "program": "our DFT code", "energy_above_hull_meV_per_atom": 92, "magnetic_order": "none"}, "notes_on_the_results": {"notes": ["Within 1.5 eV of the Fermi level the density of states, per eV and atom and averaged over about 0.1 eV, is highest (1.39) at +1.40 eV. Within 1.5 eV of the Fermi level it is lowest (0.38) at −0.50 eV."]}, "run_times": {"this_property": ["Our DFT code, r²SCAN single point with density of states (6 atoms, 891 k-points, 5,376-point k-mesh for the density of states): 21 s on 16 vCPUs (AMD EPYC)."]}}